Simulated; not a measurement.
{"title": "AlCl₃(g) + H* → AlCl₂* + HCl(g), at a surface N adatom on H-covered AlN(0001)-2×2 with N adatoms", "sort": "exchange with a surface group", "process": "epitaxy on AlN from the vapour, or its doping, pretreatment or contamination", "equation": "AlCl₃(g) + H* → AlCl₂* + HCl(g)", "surface": "H-covered AlN(0001)-2×2 with N adatoms: the face that ends in Al, with one adatom over a hollow and one rest atom in each 2×2 unit. Each dangling bond bears H. The site is a surface N atom. In the equation, * marks a group on the surface.", "molecules": ["aluminium trichloride"], "series": [{"series": "exchange with a surface group, as the reaction changes (crystal: AlN; face: (0001)-2×2 with N adatoms; cover of the other sites: H; at a surface N adatom)", "what_changes": "the reaction", "here": "AlCl₃(g) + H* → AlCl₂* + HCl(g)"}, {"series": "exchange with a surface group, as the crystal changes (reaction: AlCl₃(g) + H* → AlCl₂* + HCl(g); face: (0001)-2×2 with N adatoms; cover of the other sites: H; at a surface N adatom)", "what_changes": "the crystal", "here": "AlN"}, {"series": "exchange with a surface group, as the face changes (reaction: AlCl₃(g) + H* → AlCl₂* + HCl(g); crystal: AlN; cover of the other sites: H)", "what_changes": "the face", "here": "(0001)-2×2 with N adatoms, at a surface N adatom"}], "method": {"slab": "The slab has 8 atomic layers, and was built at the bulk's r²SCAN+rVV10 lattice constants. Its lowest two layers are held, as is the underside's ending of H on three dangling bonds in four and BF₃ on the fourth. The top's reconstruction and cover were chosen, and weren't tested against others. For this record DFT relaxed all but the 45 held atoms of the slab's 126 (Al₄₈B₃N₅₁H₁₅F₉), in a periodic cell of 10.75 by 10.75 Å at 120° (1.00 nm²) that is 27.5 Å high.", "dft": "Plane-wave PAW DFT in our DFT code, with a cutoff of 570 eV (around which the plane waves fade out), a 2×2 mesh of k-points shifted from Γ by 0.5 and 0.5 of a step, Gaussian smearing of 0.02 eV and a dipole correction. Each gas is one molecule in a box, at the same cutoff. Structures were converged on r²SCAN+rVV10's own forces, to 0.03 eV/Å unless a doubt says otherwise, by our optimiser, in which a learned potential only chooses the next point. Each energy is then a single point with a search for lower electronic states, magnetic ones included. The values in HSE06-D3(BJ), rev-vdW-DF2, RPBE and ωB97M-V are such single points on r²SCAN+rVV10's structures, and not those methods' own minima or saddles. RPBE has no dispersion term, so can put a state that dispersion binds, as it does a large adsorbed molecule, far too high.", "search": "Paths were searched with the potential PET-MAD (PET-MAD-S 1.6, learned from r²SCAN without spin), with D3(BJ) added. From 1 choice of reacting atoms it relaxed 80 poses with the bonds half made, tried to climb from 5 of them to saddles, and drove the bonds from 26 other starts, and found 1 path. One of the lowest paths was then tried in DFT. A lower path, or another reaction altogether, may exist. Any barrier between the gas and the path's start wasn't searched for in DFT.", "zero_point_terms": "They are harmonic, from the vibrations of 9 atoms at and around the reacting bonds, with all the others held. Each is for r²SCAN+rVV10's own states, and needn't suit a method whose value is between others.", "warnings": "The optimiser's points go through the program's interface for dynamics, which can warn of a trajectory's energy whenever the search jumps to an unrelated structure. A real change of electronic state at a given structure shows against its single point, and is then listed as a doubt."}, "known_errors": ["This sort of step hasn't been checked against measurements. Where 17 of our saddles' energies from the gas were set against experiments, mostly for small molecules on silicon and metals, r²SCAN+rVV10 was off by 0.38 eV on average (70% of their mean size), and too low in 16. On the same structures the error was 0.30 eV (55%) in rev-vdW-DF2, 0.28 eV (51%) in RPBE.", "In 94 random steps of this kind, a second search with two to four times the tries found a path more than 0.1 eV lower, or one with no barrier, in 6, where barriers averaged 1.0 eV. Six slower ones hadn't ended, and neither search can find a mechanism that wasn't among its routes.", "On our structures, mostly of non-metals, VASP's single points repeated 133 of r²SCAN+rVV10's barriers to 0.008 eV on average (1% of their mean size), and 159 reaction energies to 0.012 eV (1%). A finer k-mesh moved such values by under 0.01 eV on average (under 1%), and by 0.17 eV at most.", "Energies are electronic ones, extrapolated to no smearing, with no zero-point, thermal or entropy terms and no spin–orbit coupling. They hold for this slab and coverage, and the slab's size wasn't varied for this case."], "reacting_bonds": {"site_and_mechanism": "the molecule's Cl atom bonds to the surface group's H atom, and the rest of the molecule stays on the surface", "bonds_to_form": ["Cl128–H125"], "bonds_to_break": ["N119–H125"], "pairs_that_the_search_drew_together": ["Al127–N119"], "bonds_free_to_break_or_stay": ["Al127–Cl128"]}, "outcome": "No saddle was found. The atoms were dragged into the product's bonding, and fell out of it when they were let go. So as far as it was followed, the step needs only the rise to the products apart. The rest of the way to the gas wasn't calculated.", "values": [{"quantity": "rise with no saddle", "definition": "The energy of the products apart less that of the path's start. r²SCAN+rVV10 found no saddle on the way. The other methods didn't test for one.", "eV": {"r²SCAN+rVV10": 2.07, "HSE06-D3(BJ)": 2.09, "rev-vdW-DF2": 1.89, "RPBE": 1.42, "ωB97M-V": 2.09}, "agreement": "The slab's 4 methods with dispersion span 0.20 eV, or 10% of r²SCAN+rVV10's value.", "zero_point_term_to_add_eV": {"r²SCAN+rVV10": -0.15}}, {"quantity": "adsorption energy", "definition": "The energy of the path's start less that of the reactants apart. It's negative where the gas binds, before it reacts. Only places near the reacting sites were searched.", "eV": {"r²SCAN+rVV10": -2.0, "HSE06-D3(BJ)": -2.27, "rev-vdW-DF2": -1.78, "RPBE": -0.86, "ωB97M-V": -2.06}, "agreement": "The slab's 4 methods with dispersion agree on the sign, and span 0.49 eV, or 24% of r²SCAN+rVV10's value. RPBE, without dispersion, has the same sign as r²SCAN+rVV10.", "zero_point_term_to_add_eV": {"r²SCAN+rVV10": 0.03}}, {"quantity": "reaction energy", "definition": "The energy of the products apart less that of the reactants apart. It's negative where the step releases energy. The surface after was relaxed from this path's end, and may not be in its lowest form.", "eV": {"r²SCAN+rVV10": 0.08, "HSE06-D3(BJ)": -0.18, "rev-vdW-DF2": 0.11, "RPBE": 0.56, "ωB97M-V": 0.04}, "agreement": "The slab's 4 methods with dispersion disagree on the sign, and span 0.29 eV. RPBE, without dispersion, has the same sign as r²SCAN+rVV10.", "zero_point_term_to_add_eV": {"r²SCAN+rVV10": -0.12}}], "states": {"about": "All of these are r²SCAN+rVV10's, unless a key names another method. An atom's number is its place in the cell, and a bonded neighbour is any atom within about 1.3 times the sum of the covalent radii, which at a saddle can be a mere contact. Energies count from the surface before the step, with any arriving gas far away. Stiff vibrations are the harmonic ones above 1300 cm⁻¹, of the atoms around the reacting bonds alone. A slab's gap and edges are those of the whole thin slab at its k-points, surface states and underside included, so they aren't the material's own. Those points omit Γ, so they can overstate even the slab's gap, and serve only to compare states. Where a molecule has no bound empty level, its LUMO is a state of its box. The dipole is the whole cell's, and is positive where its positive end is on top.", "in_order": [{"state": "the surface before the step", "is": "a minimum", "lengths_Å": {"N119–H125": 1.01}, "stiff_vibrations_per_cm": [3555], "bonded_neighbours_Å": {"N119": "H125 1.01, Al10 1.99, Al7 2.00, Al6 2.00", "H125": "N119 1.01"}, "bader_charges_e": {"N119": -1.99, "H125": 0.37}, "gap_eV": {"r²SCAN+rVV10": 4.36, "HSE06-D3(BJ)": 5.11}, "band_edges_from_the_vacuum_eV": {"r²SCAN+rVV10": {"highest_filled": -6.33, "lowest_empty": -1.97}, "HSE06-D3(BJ)": {"highest_filled": -6.86, "lowest_empty": -1.75}}, "dipole_e_Å": 1.11}, {"state": "the arriving gas", "is": "a molecule of AlCl₃", "lengths_Å": {"Al127–Cl128": 2.07}, "bonded_neighbours_Å": {"Al127": "Cl129 2.07, Cl130 2.07, Cl128 2.07", "Cl128": "Al127 2.07"}, "bader_charges_e": {"Al127": 2.44, "Cl128": -0.81}, "homo_lumo_gap_eV": {"r²SCAN+rVV10": 6.51, "HSE06-D3(BJ)": 7.14}}, {"state": "the path's start", "is": "a minimum", "energy_eV": -2.0, "lengths_Å": {"Cl128–H125": 3.66, "N119–H125": 1.01, "Al127–N119": 4.0, "Al127–Cl128": 2.09}, "stiff_vibrations_per_cm": [3547], "bonded_neighbours_Å": {"N119": "H125 1.01, Al10 1.98, Al6 1.99, Al7 2.00", "H125": "N119 1.01", "Al127": "H123 1.63, Cl128 2.09, Cl130 2.14, Cl129 2.15", "Cl128": "Al127 2.09"}, "bader_charges_e": {"N119": -1.99, "H125": 0.38, "Al127": 2.45, "Cl128": -0.83, "sum over the atoms from the gas": -0.06}, "gap_eV": {"r²SCAN+rVV10": 4.37, "HSE06-D3(BJ)": 5.16}, "dipole_e_Å": 0.7, "other_bonds_since_the_reactants": "H123–Al127 formed"}, {"state": "the path's end", "is": "no minimum, but the point to which the atoms were dragged", "energy_eV": 0.0, "lengths_Å": {"Cl128–H125": 1.29, "N119–H125": 4.28, "Al127–N119": 1.8, "Al127–Cl128": 4.62}, "other_bonds_since_the_reactants": "H123–Al127 formed"}, {"state": "the surface after the step", "is": "a minimum", "lengths_Å": {"Al127–N119": 1.8}, "bonded_neighbours_Å": {"N119": "Al127 1.80, Al10 1.98, Al6 2.01, Al7 2.04", "Al127": "N119 1.80, H123 1.89, Cl130 2.10, Cl129 2.15"}, "bader_charges_e": {"N119": -2.43, "Al127": 2.45}, "gap_eV": {"r²SCAN+rVV10": 4.06, "HSE06-D3(BJ)": 4.85}, "band_edges_from_the_vacuum_eV": {"r²SCAN+rVV10": {"highest_filled": -7.0, "lowest_empty": -2.94}, "HSE06-D3(BJ)": {"highest_filled": -7.59, "lowest_empty": -2.74}}, "dipole_e_Å": 0.55, "other_bonds_since_the_reactants": "H123–Al127 formed"}, {"state": "the leaving gas", "is": "a molecule of HCl", "lengths_Å": {"Cl128–H125": 1.28}, "stiff_vibrations_per_cm": [2970], "bonded_neighbours_Å": {"H125": "Cl128 1.28", "Cl128": "H125 1.28"}, "bader_charges_e": {"H125": 0.29, "Cl128": -0.29}, "homo_lumo_gap_eV": {"r²SCAN+rVV10": 7.77, "HSE06-D3(BJ)": 8.29}}]}, "structures": {"about": "Positions in Å of the reacting groups and the atoms that hold them, with the vacuum along +z. The slab is periodic in its plane, so two bonded atoms may be printed a cell apart. The minima and saddles are r²SCAN+rVV10's.", "the path's start": "Al6 3.49 3.25 16.17; Al7 1.09 4.66 16.14; Al10 3.48 6.05 16.15; N119 2.70 4.67 17.33; H123 6.02 5.09 17.48; H125 2.68 4.66 18.34; Al127 6.34 4.54 18.98; Cl128 5.51 5.96 20.27; Cl129 5.35 2.63 18.94; Cl130 8.48 4.45 18.95", "the surface after the step": "Al6 3.51 3.25 16.07; Al7 1.15 4.66 16.21; Al10 3.51 6.05 16.08; N119 2.86 4.67 17.33; H123 5.74 4.79 17.62; Al127 4.14 4.55 18.60; Cl129 4.62 2.51 19.09; Cl130 4.43 6.05 20.04"}, "run_times": ["relaxations with the learned potential PET-MAD and D3(BJ) (126 atoms): 55 s on 8 vCPUs (AMD EPYC).", "search for the step's paths with the learned potential PET-MAD and D3(BJ) (130 atoms): 5,556 s on 16 vCPUs (AMD EPYC).", "r²SCAN+rVV10 relaxation in our DFT code, with the learned potential PET-MAD choosing the steps, 4 runs (126 to 130 atoms): 48 to 201 s each on 16 vCPUs (AMD EPYC, Intel Xeon).", "r²SCAN+rVV10 single point in our DFT code, with a search for lower electronic states, 6 runs (126 to 130 atoms): 89 to 311 s each on 16 vCPUs (AMD EPYC, Intel Xeon).", "r²SCAN+rVV10 relaxation of a molecule in our DFT code, with the learned potential PET-MAD choosing the steps, 2 runs (2 to 4 atoms): 28 to 281 s each on 8 vCPUs (Intel Xeon).", "r²SCAN+rVV10 single point of a molecule in our DFT code, with a search for lower electronic states, 2 runs (2 to 4 atoms): 38 to 174 s each on 8 vCPUs (Intel Xeon).", "r²SCAN+rVV10 search for saddles and their ends in our DFT code, with the learned potential PET-MAD choosing the steps (130 atoms): 1,299 s on 16 vCPUs (AMD EPYC).", "rev-vdW-DF2 single point of a molecule in our DFT code, with a search for lower electronic states, 2 runs (2 to 4 atoms): 13 to 29 s each on 8 vCPUs (AMD EPYC, AMD EPYC 9755).", "RPBE single point of a molecule in our DFT code, with a search for lower electronic states, 2 runs (2 to 4 atoms): 7 to 13 s each on 8 vCPUs (AMD EPYC, AMD EPYC 9755).", "HSE06-D3(BJ) single point of a molecule in our DFT code, with a search for lower electronic states, 2 runs (2 to 4 atoms): 12 to 20 s each on 8 vCPUs (AMD EPYC, AMD EPYC 9755).", "ωB97M-V single point of a molecule in our DFT code, with a search for lower electronic states, 2 runs (2 to 4 atoms): 33 to 87 s each on 8 vCPUs (AMD EPYC, AMD EPYC 9755).", "rev-vdW-DF2 single point in our DFT code, with a search for lower electronic states (126 atoms): 93 s on 16 vCPUs (AMD EPYC).", "RPBE single point in our DFT code, with a search for lower electronic states (126 atoms): 48 s on 16 vCPUs (AMD EPYC).", "HSE06-D3(BJ) single point in our DFT code, with a search for lower electronic states (126 atoms): 700 s on 16 vCPUs (Intel Xeon).", "ωB97M-V single point in our DFT code, with a search for lower electronic states (126 atoms): 2,924 s on 16 vCPUs (Intel Xeon).", "rev-vdW-DF2 single points on 2 structures in our DFT code, with a search for lower electronic states (130 atoms): 415 s on 16 vCPUs (Intel Xeon).", "RPBE single points on 2 structures in our DFT code, with a search for lower electronic states (130 atoms): 267 s on 16 vCPUs (Intel Xeon).", "HSE06-D3(BJ) single points on 2 structures in our DFT code, with a search for lower electronic states (130 atoms): 38 s on one H100.", "ωB97M-V single points on 2 structures in our DFT code, with a search for lower electronic states (130 atoms): 104 s on one H100.", "r²SCAN+rVV10 force constants by finite differences in our DFT code, 3 runs (126 to 130 atoms): 1,033 to 1,932 s each on 16 vCPUs (Intel Xeon).", "r²SCAN+rVV10 force constants by finite differences in our DFT code, 2 runs (2 to 4 atoms): 27 to 107 s each on 8 vCPUs (AMD EPYC, Intel Xeon)."]}